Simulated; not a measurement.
{"series": "Fluorite oxides with 2 Ti on cation sites, in a cell of 32 formula units, as a (111) film at -2% strain", "what_changes": "the host", "about": "These values are gathered from the members' own records, and the series may have further members that aren't given here. A pair of members is compared in the methods that have both. The methods disagree on it if two put it in opposite orders, each by more than any stated margin, and it's otherwise too close to tell if one is within that margin. Signs are counted likewise. A percentage is null where the mean size is within the margin. Agreement between methods doesn't show that they're right.", "quantities": [{"quantity": "the monoclinic (P2₁/c) phase's energy over that of the polar phase in the film's named orientation, in meV per formula unit"}, {"quantity": "the tetragonal (P4₂/nmc) phase's energy over that of the polar phase in the film's named orientation, in meV per formula unit"}, {"quantity": "the best-oriented polar phase's energy over that of the polar phase in the film's named orientation, in meV per formula unit"}, {"quantity": "the polar phase's gap, in eV", "methods_and_checks": ["DFT, from structures that the learned potential PET-MAD proposed. Each semilocal functional has its own relaxations, and any other method is a single point on those of r²SCAN+rVV10. A film is a bulk cell, strained from its own composition's stress-free polar phase. The gap counts a defect's level. The nearest checks against measurements follow. The HSE06 gap, against a film of Hf0.5Zr0.5O2: 6% too high on 1 value (mark 10%). This met our marks."], "members": [{"member": "Hf0.5Zr0.5O2"}, {"member": "HfO2"}, {"member": "ZrO2"}], "agreement": {"margin": 0.03, "all methods": {"on_each_member's_sign": {"agree": 3, "disagree": 0}, "on_each_pair's_order": {"agree": 0, "disagree": 0, "too_close_to_tell": 3}}}}, {"quantity": "the barrier to uniform reversal by the tetragonal structure, in meV per formula unit"}, {"quantity": "the barrier to uniform reversal across the cation planes, in meV per formula unit"}, {"quantity": "the barrier on the lowest free path found, in meV per formula unit"}, {"quantity": "the polarisation that reverses by the tetragonal structure, in μC/cm²", "methods_and_checks": ["DFT, from structures that the learned potential PET-MAD proposed. Each semilocal functional has its own relaxations, and any other method is a single point on those of r²SCAN+rVV10. A film is a bulk cell, strained from its own composition's stress-free polar phase. The nearest checks against measurements follow, for r²SCAN+rVV10. The polarisation by the tetragonal route, against spontaneous ones inferred from Y-doped HfO2 films: 12% off on 3 values (mark 20%). This met our marks. That polarisation, against √3 times the remanent one of (111) HfO2 films with Ce, Y or Zr: 2.1 times as large on 5 values (mark 20%); the changes are 46% off; 2 of 2 go the right way. This missed our marks. A remanent value counts only the part of a film that is polar and switches."], "members": [{"member": "Hf0.5Zr0.5O2"}, {"member": "HfO2"}, {"member": "ZrO2"}], "agreement": {"all methods": {"on_each_member's_sign": {"agree": 3, "disagree": 0}, "on_each_pair's_order": {"agree": 0, "disagree": 0, "too_close_to_tell": 3}}}}, {"quantity": "the polarisation that reverses across the cation planes, in μC/cm²", "methods_and_checks": ["DFT, from structures that the learned potential PET-MAD proposed. Each semilocal functional has its own relaxations, and any other method is a single point on those of r²SCAN+rVV10. A film is a bulk cell, strained from its own composition's stress-free polar phase. The nearest checks against measurements follow, for r²SCAN+rVV10. The polarisation by the tetragonal route, against spontaneous ones inferred from Y-doped HfO2 films: 12% off on 3 values (mark 20%). This met our marks. That polarisation, against √3 times the remanent one of (111) HfO2 films with Ce, Y or Zr: 2.1 times as large on 5 values (mark 20%); the changes are 46% off; 2 of 2 go the right way. This missed our marks. A remanent value counts only the part of a film that is polar and switches."], "members": [{"member": "Hf0.5Zr0.5O2"}, {"member": "HfO2"}, {"member": "ZrO2"}], "agreement": {"all methods": {"on_each_member's_sign": {"agree": 3, "disagree": 0}, "on_each_pair's_order": {"agree": 2, "disagree": 0, "too_close_to_tell": 1}}}}]}